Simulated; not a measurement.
{"formula": "CoSO4", "space_group": "Pmn2_1", "property": "magnetic ground state among collinear orders", "method": {"name": "r²SCAN+U (U = 2.3 eV on Co)", "program": "dft", "known_error": "On oxides and halides with a U in our tests, it told rightly whether a magnet has a net moment or is an antiferromagnet in 158 of 184, missed measured ordered moments by 0.3 μB on average, and gave an order to 10 of 11 that really have none. Its competing phases and elements may have used any of our builds. Put on one zero, their energies agreed within 0.13 meV per atom in nine of ten, but about one magnetic run in fifty ended in another state."}, "notes": ["The moments are spins alone, and a site's is that within a sphere whose radius is about 0.4 of its atom's shortest bond.", "A label such as O3 counts that element's sites, in the structure's order.", "In our tests on oxides, the gap in r²SCAN with a U missed measured ones by 0.5 eV on average, and was about as often too wide as too narrow."], "caution": "Some of these results are doubtful; see the notes after them.", "values": {"magnetic_order": "antiferromagnetic", "kind_of_order_is_decided_in_this_method": true, "net_moment_μB_per_formula_unit": 0.0, "site_moments_μB": {"Co": [2.63, -2.63], "O3": [0.04, -0.04, 0.0]}, "list_of_orders": [{"order": "the ground state's order (spins opposed in half of the Co–Co pairs at 3.85 Å, none at 4.68 Å, all at 4.71 Å and all at 5.90 Å)", "energy_meV_per_magnetic_atom": -6.9}, {"order": "spins opposed in half of the Co–Co pairs at 3.85 Å, all at 4.68 Å, none at 4.71 Å and all at 5.90 Å", "energy_meV_per_magnetic_atom": -6.6}, {"order": "spins opposed in all of the Co–Co pairs at 3.85 Å, none at 4.68 Å, all at 4.71 Å and none at 5.90 Å", "energy_meV_per_magnetic_atom": -6.2}, {"order": "spins opposed in half of the Co–Co pairs at 3.85 Å, none at 4.68 Å, none at 4.71 Å and all at 5.90 Å", "energy_meV_per_magnetic_atom": -4.5}, {"order": "parallel spins", "energy_meV_per_magnetic_atom": 0}]}, "structure": {"cell": {"a": 5.904, "b": 4.708, "c": 4.676}, "sites": [["Co", "2a", 0, 0.0868, 0], ["S", "2a", 0, 0.6694, 0.4293], ["O", "2a", 0, 0.3736, 0.3403], ["O", "2a", 0, 0.6983, 0.74], ["O", "4b", 0.1989, 0.8238, 0.2995]], "relaxed_in": "r²SCAN+U (U = 2.3 eV on Co)", "starting_structure": "a calculated one from the Open Quantum Materials Database"}, "ground_state": {"method": "r²SCAN+U", "program": "dft", "energy_above_hull_meV_per_atom": 38}, "notes_on_the_results": {"notes": ["By their coarse meshes of k-points, the list's energies can be several meV off.", "The crystal lies 38 meV per atom above another structure of this formula, one from the Materials Project in space group Cmcm.", "Spins are opposed in half of the Co–Co pairs at 3.85 Å and in none at 4.68 Å. The spins form (110) layers 1.2 to 2.5 Å apart, two up and two down.", "This is the lowest state found from 11 collinear starts. The list's distances and energies, per Co, are from rougher runs with fewer k-points, on the structure relaxed from parallel spins. With the full k-points, and relaxed only where that promised a gain, this state lies 6.9 meV per Co below parallel spins. Relaxing this order promised next to no gain, so its structure is the one to which the parallel start relaxed. The list leaves out further states, from −4.4 up.", "The electrons with a U may settle in several states, and this is the lowest that a search found in this cell."]}}